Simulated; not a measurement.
{"formula": "Ca2AuP", "space_group": "R3m", "property": "band gap", "method": {"name": "HSE06, without phonons or spin–orbit coupling, but for the values that name the coupling", "program": "dft", "known_error": "In our tests on 27 semiconductors to which it gave under 1 eV, HSE06 missed the measured gap by 0.2 eV on average."}, "notes": ["HSE06's band edges were sought on its k-mesh, at points where the ground state's bands lie at or near their edges, and where its own levels pointed to a narrower gap. So a place that symmetry doesn't fix is usually taken from those bands, and is only rough.", "The change that spin–orbit coupling makes to the gap is from HSE06 made self-consistent with it.", "In our tests on 16 gaps under 4 eV, HSE06 with the coupling was 0.2 eV narrower than measured on average, and it can be 1 eV narrower in an ionic crystal.", "Coordinates of k are in the reciprocal axes of the conventional cell."], "values": {"band_gap_eV": 0.69, "gap_type": "indirect", "valence_top_at": "near k = (0.14, 0.14, 1.5)", "conduction_bottom_at": "near k = (0, 0.5, 0.74)", "least_direct_gap_eV": 1.05, "least_direct_gap_at": "near k = (0, 0.5, 0.74)", "band_gap_with_spin_orbit_eV": 0.53, "least_direct_gap_with_spin_orbit_eV": 0.9}, "structure": {"cell": {"a": 4.192, "c": 20.902}, "sites": [["Ca", "3a", 0, 0, 0], ["Ca", "3a", 0, 0, 0.1953], ["Au", "3a", 0, 0, 0.4319], ["P", "3a", 0, 0, 0.5965]], "relaxed_in": "r²SCAN+rVV10", "starting_structure": "a calculated one from the Alexandria database"}, "ground_state": {"method": "r²SCAN+rVV10", "program": "dft", "energy_above_hull_meV_per_atom": 142, "band_gap_eV": 0.45, "band_gap_with_spin_orbit_eV": 0.3, "magnetic_order": "none"}, "notes_on_the_results": {"notes": ["The remaining notes are on the crystal's structure and ground state.", "Another structure of this formula, one from Alexandria in space group P2_1/m, lies 117 meV per atom below the crystal."]}, "run_times": {"this_property": ["HSE06 single point with band energies, 2 runs (4 atoms): 13 s (32 k-points, bands at 3 k-points) and 31 s (196 k-points, bands at 4 k-points) on 16 vCPUs (Intel Xeon).", "HSE06+SOC single point with band energies (4 atoms, 32 k-points, bands at 3 k-points): 68 s on 16 vCPUs (Intel Xeon).", "Together these used 30 vCPU-minutes."]}}